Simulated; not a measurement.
{"formula": "Ta", "space_group": "Im-3m", "property": "a calculation that gave no result", "of": {"calculation": "a search for hops corrected by DFT", "settings": {"ion": "Ta", "by": "interstitial", "directions": 1}}, "method": {"name": "a search for hops corrected by DFT, for the crystal as relaxed in r²SCAN", "program": "UPET 0.3.1, and the DFT code"}, "notes": ["The remaining notes are on the crystal's structure and ground state.", "A real form can lie above another if it is made at high pressure or temperature. DFT can also misrank two forms, as r²SCAN puts rutile above anatase, and hcp Co above bcc."], "caution": "The crystal's structure or ground state is in some doubt; see the notes after the results.", "structure": {"cell": {"a": 3.305}, "sites": [["Ta", "2a", 0, 0, 0]], "relaxed_in": "r²SCAN", "starting_structure": "a measured one from the Crystallography Open Database"}, "ground_state": {"method": "r²SCAN", "program": "dft", "energy_above_hull_meV_per_atom": 9, "magnetic_order": "none"}, "notes_on_the_results": {"notes": ["No barrier is given for interstitial Ta, since DFT didn't settle the saddle in 10 steps from the learned potential's structure. The search ran in the learned potential PET-MAD, in a supercell of 54 atoms that repeats every 9.9 Å, with the crystal's lattice held. The interstitial is neutral, since the crystal is a metal. As the potential relaxes it in this supercell, without DFT, the interstitial can rest in several forms. Form A is spread out, with 3 Ta atoms off their sites in place of 2, whose sites span 2.86 Å. Form B, which is 0.03 eV higher, is a pair of Ta atoms 2.42 Å apart that share one Ta site. In r²SCAN, form B is the lowest, and form A is as low. Energies are counted from the interstitial's lowest form, and the potential's values, in the same supercell, are in brackets. Those, and the lengths of the hops, come from structures that the potential relaxed and DFT didn't. The interstitial's hop calculated in r²SCAN is one from form A to form B, of 0.96 Å along ⟨111⟩, with its saddle at 0.30 eV (0.02). DFT's steps broke off before they had settled the saddle at 0.30 eV, so that energy is only the last step's, and is no result. The potential's own energies, on structures that it relaxed and DFT didn't, give 0.02 eV in this supercell. Taken as they stand, DFT's give a path along ⟨111⟩ at 0.30 eV. That figure comes from a run that broke down, so it is no result. In the supercell the potential has 0.02 eV for the saddle that limits its own easiest path, and on the same structures, with no atom moved, a second potential, PET-OMat, has 0.00 eV.", "The remaining notes are on the crystal's structure and ground state.", "The crystal lies 9 meV per atom above another structure of this formula, a measured one (COD 2105715) in space group P-42_1m."]}, "run_times": {"this_calculation": ["The learned potential PET-MAD, relaxations and nudged elastic bands for an interstitial's hops (55 atoms, at least 3 paths, minima and saddles relaxed again with 217 atoms): 4.1 min on 16 vCPUs (AMD EPYC).", "The learned potential PET-MAD, finite-difference Hessian to precondition DFT's steps, 3 runs (55 atoms): 50 to 57 s each on 4 vCPUs (AMD EPYC), summing to 2.6 min.", "r²SCAN single point, 16 runs (55 atoms, 54 k-points): 93 s to 4.0 min each on 16 vCPUs, summing to 39 min.", "Together these used 12 vCPU-hours."]}}